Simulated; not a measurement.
{"formula": "NaCaB5O6(OH)6·5H2O", "space_group": "P-1", "property": "the elastic constants, and the bulk, shear and Young's moduli", "method": {"name": "small strains, starting from the crystal as relaxed in r²SCAN+rVV10", "program": "our DFT code", "run_in": "r²SCAN+rVV10", "as_run": ["Our DFT code strained the relaxed crystal, in r²SCAN+rVV10."], "in_general": "The cell is strained slightly along each independent direction, its atoms are relaxed, and the elastic constants are read from the stresses, in the ground state's own method and magnetic order. The moduli are Hill's means for a dense polycrystal at 0 K. They say how a perfect crystal gives at first, and nothing of when it yields or breaks. Our DFT code, VASP or ABINIT gives the forces and stresses, and our own scripts fit the constants to them. Outside our DFT code they also relax the atoms, and they correct VASP's stress for its cutoff."}, "notes": ["Our DFT code strained the relaxed crystal, in r²SCAN+rVV10."], "values": {"bulk_modulus_in_GPa": 44, "shear_modulus_in_GPa": 20, "Young's_modulus_in_GPa": 51}, "structure": {"cell": {"a": 6.563, "b": 8.67, "c": 12.661, "alpha": 105.46, "beta": 90.37, "gamma": 108.47}, "sites": [["Na", "2i", 0.2472, 0.4759, 0.0006], ["Ca", "2i", 0.3014, 0.1427, 0.527], ["H", "2i", 0.0295, 0.7867, 0.5538], ["H", "2i", 0.0931, 0.5844, 0.8427], ["H", "2i", 0.0644, 0.0836, 0.7097], ["H", "2i", 0.0957, 0.0999, 0.919], ["H", "2i", 0.1255, 0.1452, 0.1085], ["H", "2i", 0.1158, 0.4009, 0.3254], ["H", "2i", 0.1289, 0.8226, 0.8168], ["H", "2i", 0.184, 0.4352, 0.6322], ["H", "2i", 0.2953, 0.0751, 0.7311], ["H", "2i", 0.3352, 0.1877, 0.9724], ["H", "2i", 0.2902, 0.5774, 0.4823], ["H", "2i", 0.3239, 0.8035, 0.0904], ["H", "2i", 0.3289, 0.7988, 0.9634], ["H", "2i", 0.4308, 0.5359, 0.6444], ["H", "2i", 0.3935, 0.3608, 0.8022], ["H", "2i", 0.4922, 0.4449, 0.1797], ["B", "2i", 0.1022, 0.6481, 0.2269], ["B", "2i", 0.2206, 0.7628, 0.4279], ["B", "2i", 0.2119, 0.1893, 0.2755], ["B", "2i", 0.3338, 0.9479, 0.2992], ["B", "2i", 0.4256, 0.8239, 0.7701], ["O", "2i", 0.0036, 0.4844, 0.8642], ["O", "2i", 0.0619, 0.1108, 0.1722], ["O", "2i", 0.0738, 0.8408, 0.4949], ["O", "2i", 0.093, 0.6241, 0.3296], ["O", "2i", 0.1474, 0.317, 0.3539], ["O", "2i", 0.1866, 0.1897, 0.9813], ["O", "2i", 0.2103, 0.7982, 0.2083], ["O", "2i", 0.2104, 0.0634, 0.3317], ["O", "2i", 0.2186, 0.148, 0.7133], ["O", "2i", 0.2385, 0.7617, 0.8165], ["O", "2i", 0.32, 0.4322, 0.6024], ["O", "2i", 0.3378, 0.6988, 0.4943], ["O", "2i", 0.3822, 0.8961, 0.3938], ["O", "2i", 0.3939, 0.7734, 0.0229], ["O", "2i", 0.4324, 0.2643, 0.2419], ["O", "2i", 0.4633, 0.9704, 0.7426], ["O", "2i", 0.4847, 0.4645, 0.8557]], "relaxed_in": "r²SCAN+rVV10", "starting_structure": "a measured one from the Crystallography Open Database"}, "notes_on_the_results": {"notes": ["Elastic constants in GPa (atoms relaxed under strains of about 1%, x along a and y in the plane of a and b): C₁₁ = 89.2, C₁₂ = 22.4, C₁₃ = 24.5, C₂₂ = 94.7, C₂₃ = 28.5, C₃₃ = 70.8, C₄₄ = 19.3, C₅₅ = 14.5, C₆₆ = 13.7, C₁₄ = 1.0, C₁₅ = 0.8, C₁₆ = 2.9, C₂₄ = −6.4, C₂₅ = 1.2, C₂₆ = 4.9, C₃₄ = −1.1, C₃₅ = 0.5, C₃₆ = 4.0, C₄₅ = 4.2, C₄₆ = 1.7, C₅₆ = −0.4.", "A polycrystal, by Hill's mean: bulk modulus 44.0 GPa, shear modulus 19.7 GPa, Young's modulus 51.4 GPa, Poisson's ratio 0.31."]}, "run_times": {"this_calculation": ["Our DFT code, r²SCAN+rVV10 relaxation in a fixed cell for the elastic constants, 13 runs (80 atoms, 30 k-points): from 35 s (1 step) to 94 s (8 steps) on 16 vCPUs, summing to 16 min."]}}